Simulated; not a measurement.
{"film": "amorphous In–Ga–Zn oxide (In:Ga:Zn = 2:1:1)", "defect": "one added H", "method": "Plane-wave PAW DFT in VASP 6.6.1, with the potentials In_d, Ga_d_GW, Zn, O and H, at 450 eV, in a periodic amorphous cell of about 72 metal atoms, made self-consistent at the one k-point (¼, ¼, ¼). Each run begins with a rough one in PBEsol, which in a charged cell gives a BRMIX warning, as it starts from neutral atoms. Every run is a single point at a structure that r²SCAN relaxed in our DFT code, in a cell that a learned potential had quenched. A defect's structure is a minimum from a search about one site. It needn't be the lowest there, nor its charge the stable one. The cell has one defect for about 100 O, and a uniform background cancels any charge. Its O are matched to the perfect film's by the least movement, which also names any vacant site, and a distance from the defect is from the nearest of that site and its H. r²SCAN and LAK are meta-GGAs, and HSE06 is a screened hybrid. A shift is a core electron's binding energy, as XPS sees it, less its element's mean in the perfect cell. An initial-state shift has no hole, and is that of the depth of r²SCAN's 1s level, for the metals too. A shift with the hole comes from the cost in total energy of taking an electron from one atom's O 1s, In 3d, Ga 2p or Zn 2p shell and out of the cell, while the valence electrons relax, without spin, and the atoms and the other core electrons are held. That cost less the 1s level's depth is set against its mean over eight O, or two atoms of that metal, drawn at random from the perfect cell, and the difference is added to the initial-state shift. A defect's cell is aligned with the perfect one on the levels of the half of the atoms that lie furthest from the defect. The atoms described are any hydroxyl's O, the nearest metal to any H on metal and, where electrons are trapped, the nearby metal or pair of metals whose spheres gain most s electrons in r²SCAN. Beside an H, those must also match the metals that hold the electrons in our DFT code. If that leaves no O or no metal, the most changed one is added, which is that within 4 Å whose 1s level the defect moves most, up or down. In, Ga and Zn count as bonded to O within 2.65, 2.35 and 2.5 Å, and to H within 2.45, 2.2 and 2.25, and H to O within 1.3.", "film's_making": "The film is modelled by 8 cubic, periodic and stoichiometric cells of 171 atoms, with no surface and no hydrogen of their own. A learned potential cooled each from a melt, at 10 K/ps from 1,900 to 700 K, at no pressure. r²SCAN relaxed the cells to zero pressure, though a cube keeps a shear stress of about 1 GPa, and aged them: it put a vacancy (neutral, and +2) or a proton at each O, or a hydride beside each metal atom, relaxed, undid that and relaxed again, and kept any form that was over 0.04 eV lower with no O–O or metal–metal bond. A wider search can still find lower ones. A sputtered or ALD film isn't made so, and its structure may differ.", "known_errors": "An initial-state shift can have the wrong sign beside a defect: in our first 450 or so defects, r²SCAN's hole added 0.4 to 1.0 eV at a hydroxyl, and took 0.3 to 1.0 eV from a metal with trapped electrons, 0.2 ± 0.1 from a hydride's metal and 0.1 ± 0.2 from an O beside a vacancy. Beside a charged defect that was alone, with no free carriers, the shifts would be roughly 0.2 eV higher for each positive charge and lower for each negative one, which can be 100% of them, and that isn't added. The few drawn atoms leave the zero of the shifts with a hole unsure by about 0.04 eV, or 8% of a shift of 0.5 eV. In five defects' cells, a cutoff of 600 eV or four k-points moved r²SCAN's shifts by at most 0.01 eV, or 2% of their mean size. Between gases, such shifts were within about 5% of those of PySCF with all electrons, though each metal had only two or three gases. No larger cell was tried, and no second code has repeated a film.", "lab_check": "Against hydroxyls' measured O 1s shifts in eight crystalline hydroxides and oxyhydroxides, r²SCAN's were 14% (0.16 eV) off on average, mostly too small, which passes our bar of 25%. LAK's and HSE06's were 12% off. In amorphous InGaZnO₄, ZnGa₂O₄ and ZnAl₂O₄, seven separations of O 1s from a metal's line, less the same in that metal's own oxide, were 92% (0.23 eV) off in r²SCAN, which misses that bar, though the sources themselves scatter by 0.1 to 0.3 eV. The shifts of metal–metal bonds in GaSe and InSe had the right sign and were 33% too small, but are too few for a test. No shift at a vacancy or a hydride was checked.", "series": "XPS shifts: added H atoms in amorphous In–Ga–Zn oxide (In:Ga:Zn = 2:1:1)", "cell": {"name": "cell 3, site 80", "atoms_with_no_defect": "In36 Ga18 Zn18 O99", "side_Å": 13.0, "film's_density_g/cm³": 6.1}, "charge": "−1", "hydrogen_is": "a hydroxyl", "atoms_within_4_Å_of_the_defect_or_described_below,_by_their_numbers_in_this_cell,_xyz_in_Å": "H 171: 0.00 0.00 0.00; O 80: 0.65 -0.76 -0.11; O 167: -0.81 1.22 0.67; In 26: 0.01 -2.66 0.75; O 77: -0.06 0.16 -2.77; In 35: 1.09 -1.53 -2.05; In 9: -0.58 0.76 2.73; O 117: -2.75 -0.92 0.28; In 24: 2.69 -0.21 1.24; O 130: -0.63 -1.41 2.59; O 158: 1.51 0.88 2.55; In 7: -2.90 1.13 0.32; In 23: -0.66 3.04 -0.35; O 93: -1.04 -2.58 -1.67; O 104: 1.32 2.83 -1.40; Ga 48: 0.92 1.70 -2.85; O 145: -2.29 2.00 -1.63; O 106: 1.89 -2.22 1.98; Ga 50: -2.47 -1.54 2.02; Ga 53: -2.77 -2.05 -1.20; O 124: 1.59 -3.30 -0.47; O 83: -2.74 0.44 2.72; In 1: -2.00 0.45 -3.32; O 105: -1.95 -3.20 1.19; Ga 52: 3.98 -1.15 -0.84", "about_this_form": ["In r²SCAN this form's highest filled level lies over the conduction edge or within 0.3 eV of it, so in a larger cell the band may take its electrons.", "Its H is bonded as at charge +1, and metals nearby trap the two further electrons. Except in Ga-rich films with no In, such forms nearly always lie over their site's form at +1 in HSE06, even with the Fermi level at the conduction edge.", "The film doesn't go back once this defect is undone, so its changes include a lasting rearrangement."], "atoms": [{"line": "O 1s of atom 80", "is": "a hydroxyl's O", "neighbours_(and_how_many_O_each_metal_has)": "In at 2.13 Å (6 O), In at 2.18 Å (6 O), In at 2.51 Å (5 O); H at 1.004 Å", "from_the_defect_Å": 1.0, "in_the_perfect_film": "Ga at 1.90 Å (4 O), In at 2.12 Å (5 O), In at 2.14 Å (6 O)", "moved_from_there_Å": 1.86, "initial-state_shift_in_r²SCAN_eV": 0.27, "of_which_the_change_from_the_perfect_film_eV": -0.02, "shift_with_the_hole_eV": {"r²SCAN": 0.75, "LAK": 0.84, "HSE06": 0.72}}, {"line": "In 3d of atom 24", "is": "a metal with a share of the trapped electrons", "neighbours": "O at 2.08, 2.19, 2.29, 2.49 and 2.51 Å; nearest metal Ga at 2.62 Å", "from_the_defect_Å": 2.97, "in_the_perfect_film": "O at 2.07, 2.09, 2.12, 2.12 and 2.26 Å; nearest metal Ga at 3.18 Å", "moved_from_there_Å": 0.31, "s_electrons_gained_in_r²SCAN": 0.12, "initial-state_shift_in_r²SCAN_eV": -0.01, "of_which_the_change_from_the_perfect_film_eV": 0.14, "shift_with_the_hole_eV": {"r²SCAN": -0.44, "LAK": -0.49, "HSE06": -0.55}}, {"line": "Ga 2p of atom 52", "is": "a metal with a share of the trapped electrons", "neighbours": "O at 1.83, 1.87 and 1.89 Å; nearest metal In at 2.62 Å", "from_the_defect_Å": 4.23, "in_the_perfect_film": "O at 1.80, 1.82, 1.84 and 1.90 Å; nearest metal In at 3.05 Å", "moved_from_there_Å": 0.34, "s_electrons_gained_in_r²SCAN": 0.08, "initial-state_shift_in_r²SCAN_eV": -0.17, "of_which_the_change_from_the_perfect_film_eV": 0.13, "shift_with_the_hole_eV": {"r²SCAN": -0.78, "LAK": -0.86, "HSE06": -0.84}}], "other_atoms_within_4_Å": {"columns": "the atom (and its neighbours), its distance from the defect in Å, its initial-state shift in r²SCAN, and the change in that from the perfect film, in eV", "rows": ["O 167 (In3) 1.61 -0.31 0.28", "In 26 (6 O, was 5 O) 2.76 0.47 -0.29", "O 77 (In2Ga) 2.78 0.27 -0.17", "In 35 (6 O) 2.78 0.16 -0.33", "In 9 (6 O) 2.89 -0.37 0.23", "O 117 (InGa2) 2.91 -0.16 0.06", "O 130 (In3Ga, was In2Ga) 3.02 0.28 0.27", "O 158 (In3) 3.09 -0.22 -0.12", "In 7 (6 O) 3.12 -0.19 0.07", "In 23 (6 O) 3.13 -0.05 0.04", "O 93 (In2Ga2) 3.24 -0.17 -0.46", "O 104 (In2Ga2) 3.42 0.65 -0.10", "Ga 48 (4 O) 3.45 0.16 0.03", "O 145 (In4) 3.45 0.18 0.03", "O 106 (In4, was In3) 3.53 -0.16 0.34", "Ga 50 (5 O) 3.54 0.14 0.14", "Ga 53 (4 O) 3.65 -0.20 -0.11", "O 124 (In4) 3.69 -0.05 -0.47", "O 83 (In2Ga2) 3.88 0.07 0.18", "In 1 (5 O) 3.91 0.14 -0.10", "O 105 (In2Ga) 3.93 -0.35 -0.30"]}, "initial-state_shifts_in_r²SCAN_of_the_cell's_98_O_other_than_a_hydroxyl's": {"mean_change_from_the_perfect_film_of_the_12_within_4_Å_eV": -0.04, "greatest_eV": {"here": 0.85, "at_the_same_sites_in_the_perfect_film": 0.96}, "number_over_+0.8_eV": {"here": 1, "at_the_same_sites_in_the_perfect_film": 1}}, "rough_addition_to_the_shifts_beside_the_defect_if_it_were_alone,_with_no_background_or_free_carriers,_as_a_point_charge_in_the_film's_calculated_static_permittivity_eV": -0.19, "mean_seconds_for_one_hole_on_16_vCPUs,_with_the_last_two_starting_from_r²SCAN's_orbitals": {"the start in PBEsol": 278, "r²SCAN": 469, "LAK": 517, "HSE06": 2775}, "run_times": ["r²SCAN ground state, with core levels and field gradients, in VASP, 2 runs (171 to 172 atoms): 449 to 623 s each on 16 vCPUs (AMD EPYC, Intel Xeon).", "single points with a core hole in r²SCAN, then LAK, then HSE06, in VASP, 3 runs (172 atoms): 3,254 to 4,675 s each on 16 vCPUs (AMD EPYC).", "LAK ground state, with core levels and field gradients, in VASP (172 atoms): 721 s on 16 vCPUs (Intel Xeon).", "HSE06 ground state, with core levels and field gradients, in VASP (172 atoms): 2,815 s on 16 vCPUs (Intel Xeon)."]}